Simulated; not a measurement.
{"formula": "AgNb2Se4", "space_group": "P3m1", "property": "one free layer's structure and bands, and the energy to peel it off the crystal", "method": {"name": "r²SCAN+rVV10", "program": "dft", "known_error": "In our tests its exfoliation energies lay within the wide scatter of measurements for three crystals and 35% under the one measurement for a fourth, and of gapless layers only graphene has been compared, whose work function it put 0.3 eV too low."}, "notes": ["The layer is polar, so its work functions are for its lower face and then its upper one, by the heights in its structure.", "The layer's values leave out spin–orbit coupling.", "The shortest contact between the crystal's layers is Se–Se.", "The layer was relaxed with about 14 Å of vacuum between its images, keeping its symmetry, and wasn't tested for distortions or unstable vibrations. Its cell is converged to about 0.3% by its stress, with any steps made between relaxations in fixed cells.", "The space group and the ground state are the bulk crystal's, as are the sizes of the errors in the later notes, though their warnings about the method hold for the layer too."], "caution": "Some of these results are doubtful; see the notes after them.", "values": {"exfoliation_energy_meV_per_Å2": 25.7, "exfoliation_energy_meV_per_atom": 39, "exfoliation_energy_from_a_better_stacking_meV_per_Å2": 27.9, "layer_band_gap_eV": 0.0, "layer_states_at_fermi_level_per_eV_per_atom": 0.44, "layer_work_function_eV": [5.53, 5.55], "layer_step_in_vacuum_level_eV": 0.01, "layer_magnetic_order": "none", "layer_thickness_between_outermost_nuclei_Å": 10.93, "layer_strain_when_freed_percent": 0.2, "layer_spacing_in_the_crystal_Å": 14.08, "shortest_contact_between_layers_Å": 3.72}, "structure": {"free_layer": {"layer_group_in_its_standard_setting": "p3m1", "cell": {"a": 3.505, "b": 3.505, "gamma": 120.0}, "columns": ["element", "x", "y", "height_Å"], "atoms": [["Ag", 0.3333, 0.6667, 0.309], ["Nb", 0.0, 0.0, -3.846], ["Nb", 0.3333, 0.6667, 3.845], ["Se", 0.3333, 0.6667, -5.463], ["Se", 0.3333, 0.6667, -2.204], ["Se", 0.0, 0.0, 2.181], ["Se", 0.0, 0.0, 5.463]], "relaxed_in": "r²SCAN+rVV10"}, "bulk_crystal": {"cell": {"a": 3.498, "c": 14.078}, "sites": [["Ag", "1a", 0, 0, 0], ["Nb", "1a", 0, 0, 0.2522], ["Nb", "1b", "1/3", "2/3", 0.7047], ["Se", "1a", 0, 0, 0.5895], ["Se", "1a", 0, 0, 0.8214], ["Se", "1b", "1/3", "2/3", 0.1338], ["Se", "1b", "1/3", "2/3", 0.3675]], "relaxed_in": "r²SCAN+rVV10", "starting_structure": "a calculated one, made by putting other elements into a structure from the Materials Project or the Crystallography Open Database and relaxing it with the learned potential PET-OMat"}}, "ground_state": {"method": "r²SCAN+rVV10", "program": "dft", "energy_above_hull_meV_per_atom": 38, "magnetic_order": "none"}, "notes_on_the_results": {"notes": ["By an estimate from runs of rigid layers, the crystal would gain 2.2 meV/Å² by sliding its layers to another stacking."]}, "run_times": {"this_property": ["r²SCAN+rVV10 single point, 7 runs (7 atoms): from 12 s to 38 s (both of those: 1,280 k-points) on 16 vCPUs (AMD EPYC), summing to 2.2 min.", "r²SCAN+rVV10 single point, 2 runs (7 atoms, 256 k-points, cell with vacuum): 15 to 17 s each on 4 vCPUs (AMD EPYC).", "r²SCAN+rVV10 relaxation in a fixed cell, 3 runs (7 atoms, 256 k-points, cell with vacuum): from 10 s to 12 s (both of those: 4 steps) on 16 vCPUs (AMD EPYC), summing to 33 s.", "r²SCAN+rVV10 single point with band energies (7 atoms, 256 k-points, bands at 107 k-points, cell with vacuum): 11 s on 16 vCPUs (AMD EPYC).", "Together these used 50 vCPU-minutes."]}}